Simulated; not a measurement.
{"formula": "KMnPO4", "space_group": "P-1", "property": "electronic permittivity and Born charges", "method": {"name": "HSE06 perturbation theory, with the ions held, on the structure from r²SCAN+U (U = 1.7 eV on Mn), in its magnetic order", "program": "dft", "known_error": "In our tests of HSE06 on 15 magnetic insulators, beside four in which it gave no value or didn't finish, the electronic permittivity was typically 6% from the measured one, and no crystal's mean error was much over 10%, except in two compounds of Eu, whose values were 20 and 51% too high."}, "notes": ["The indices and the reflectance, at normal incidence, hold well below the gap and above the vibrations, and the polarisability is by Clausius and Mossotti's relation. A single permittivity is a mean over directions, and the single index and the reflectance follow from the mean electronic permittivity. The principal indices are listed lowest first, and the birefringence is their spread.", "Tensors have x along a and y in the plane of a and b, and a Born tensor is that of the atom at its site's listed position, with a row for each direction of the field. An element's sites are numbered in the structure's order.", "The structure's stability wasn't tested in HSE06.", "The remaining notes are on the crystal's structure and ground state.", "In our tests on oxides of divalent Mn or Ni, the gap in r²SCAN with a U was mostly too narrow, by up to 1.8 eV.", "r²SCAN+U can choose the wrong magnetic order, or give one to a crystal that really has none."], "caution": "The crystal's structure or ground state is in some doubt; see the notes after the results.", "values": {"electronic_permittivity": 2.46, "refractive_index": 1.57, "principal_refractive_indices": [1.559, 1.566, 1.584], "birefringence": 0.025, "reflectance_below_the_gap": 0.049, "electronic_polarisability_Å3_per_formula_unit": 8.21, "electronic_permittivity_tensor": [[2.51, -0.01, -0.01], [-0.01, 2.43, 0.01], [-0.01, 0.01, 2.45]], "born_charges_e": [{"site": "K1", "mean": 1.22, "tensor": [[1.17, -0.02, 0], [-0.06, 1.28, -0.05], [-0.02, -0.03, 1.2]]}, {"site": "K2", "mean": 1.22, "tensor": [[1.2, -0.04, 0.04], [-0.05, 1.25, 0.01], [0.02, 0.03, 1.2]]}, {"site": "Mn1", "mean": 2.12, "tensor": [[2.23, -0.11, -0.15], [-0.04, 2.05, -0.06], [0.16, -0.18, 2.09]]}, {"site": "Mn2", "mean": 2.17, "tensor": [[2.4, -0.04, -0.07], [0.06, 2.03, 0.4], [-0.01, 0.03, 2.08]]}, {"site": "P1", "mean": 3.24, "tensor": [[3.52, 0.22, 0.02], [0.12, 2.89, -0.4], [-0.07, 0.27, 3.31]]}, {"site": "P2", "mean": 3.37, "tensor": [[3.43, 0.13, 0.29], [-0.11, 3.38, -0.02], [-0.38, 0.37, 3.31]]}, {"site": "O1", "mean": -1.66, "tensor": [[-2.33, -0.19, -0.51], [-0.15, -1.34, -0.07], [-0.49, -0.15, -1.32]]}, {"site": "O2", "mean": -1.7, "tensor": [[-2.46, -0.13, 0.46], [-0.11, -1.22, -0.06], [0.57, -0.1, -1.41]]}, {"site": "O3", "mean": -1.67, "tensor": [[-1.14, 0.09, 0.1], [0.11, -1.29, 0.33], [0.06, 0.11, -2.57]]}, {"site": "O4", "mean": -1.62, "tensor": [[-1.14, -0.15, -0.04], [-0.11, -2.49, 0.29], [0.04, 0.22, -1.25]]}, {"site": "O5", "mean": -1.69, "tensor": [[-1.49, -0.19, 0.14], [-0.18, -2.18, 0.27], [0.14, 0.22, -1.39]]}, {"site": "O6", "mean": -1.7, "tensor": [[-1.29, 0.29, 0.17], [0.36, -1.72, -0.71], [0.3, -0.73, -2.08]]}, {"site": "O7", "mean": -1.68, "tensor": [[-1.99, -0.12, -0.72], [-0.11, -1.14, -0.04], [-0.61, -0.08, -1.91]]}, {"site": "O8", "mean": -1.62, "tensor": [[-2.11, 0.27, 0.27], [0.27, -1.49, 0.11], [0.3, 0.02, -1.27]]}]}, "structure": {"cell": {"a": 5.49, "b": 8.647, "c": 8.846, "alpha": 87.6, "beta": 89.26, "gamma": 87.82}, "sites": [["K", "2i", 0.2175, 0.0079, 0.1702], ["K", "2i", 0.2387, 0.502, 0.3196], ["Mn", "2i", 0.2759, 0.6756, 0.8951], ["Mn", "2i", 0.312, 0.1552, 0.5816], ["P", "2i", 0.2174, 0.7974, 0.5546], ["P", "2i", 0.23, 0.2996, 0.9069], ["O", "2i", -0.0025, 0.7201, 0.4883], ["O", "2i", 0.0392, 0.7413, 0.0627], ["O", "2i", 0.1737, 0.8282, 0.7234], ["O", "2i", 0.2405, 0.4582, 0.8222], ["O", "2i", 0.2641, 0.9531, 0.4667], ["O", "2i", 0.3523, 0.1727, 0.8112], ["O", "2i", 0.3619, 0.3019, 0.0606], ["O", "2i", 0.4491, 0.6941, 0.5328]], "relaxed_in": "r²SCAN+U (U = 1.7 eV on Mn)", "starting_structure": "a calculated one from the Materials Project"}, "ground_state": {"method": "r²SCAN+U", "program": "dft", "energy_above_hull_meV_per_atom": 0, "magnetic_order": "antiferromagnetic"}, "notes_on_the_results": {"notes": ["The remaining notes are on the crystal's structure and ground state.", "In rougher runs, whose k-points may differ, another magnetic order lies only 1.5 meV per Mn above the one that is given, and has a gap in r²SCAN+U that is about 0.4 eV narrower."]}, "run_times": {"this_property": ["HSE06 single point (56 atoms, 6 k-points, spin-polarised): 2.5 min on 16 vCPUs (Intel Xeon).", "HSE06 DFPT permittivity and Born charges with their ground state (56 atoms, 6 k-points, further k-points of its own for the field's response, spin-polarised): 27 min on 32 vCPUs (Intel Xeon).", "Together these used 15 vCPU-hours."]}}